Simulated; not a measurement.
{"formula": "ScTi2O5", "space_group": "Cc", "property": "lattice thermal conductivity", "of": {"temperature_K": 600}, "method": {"name": "the phonons' Boltzmann equation with three-phonon, four-phonon and isotope scattering but none by spins, and wave-like tunnelling between branches, on forces from r²SCAN+U", "program": "The DFT code, phono3py 4.13 and FourPhonon 1.3, with our own scripts for the force constants", "known_error": "Our test against measurement left out runs that failed such a check."}, "notes": ["Those differ slightly, which adds to the error of any difference between the runs, and can by itself fail a check.", "The crystal is taken as perfectly ordered, and any mixing of its elements on one kind of site, as in a solid solution, would usually lower the conductivity, and greatly if their masses differ widely.", "The forces are those of the ferromagnetic state that was calculated, at 0 K. Heat that the spins carry is left out, and so is their scattering of phonons. That scattering would lower the lattice's part, above all where the spins are disordered. In our test at 300 K, MnF₂, MnO and MnTe, and NiO and Fe₂O₃ with a U, came out at 0.7 to 1.4 times their measured conductivities, but Cr₂O₃ at 3.4 times.", "An element's sites are numbered in the order in which the structure lists them.", "Wavevectors q are in the reciprocal axes of the conventional cell.", "The remaining notes are on the crystal's structure and ground state.", "r²SCAN+U can choose the wrong magnetic order, or give one to a crystal that really has none.", "A U can give moments to a compound with one d electron that really has none, as it does the metal SrVO₃, and VO₂, whose ions really pair.", "With a U, an order of the d orbitals can distort a crystal far more than it really does."], "caution": "Some of these results are doubtful; see the notes after them.", "values": {"conductivity_W_per_m_K": null}, "structure": {"cell": {"a": 10.246, "b": 5.257, "c": 7.182, "beta": 111.27}, "sites": [["Sc", "4a", 0, 0.0037, 0], ["Ti", "4a", 0.1308, 0.4928, 0.2175], ["Ti", "4a", 0.3664, 0.0014, 0.7769], ["O", "4a", 0.0739, 0.3414, 0.9331], ["O", "4a", 0.1972, 0.1568, 0.6645], ["O", "4a", 0.3073, 0.3276, 0.3299], ["O", "4a", 0.4158, 0.1449, 0.0501], ["O", "4a", 0.493, 0.2875, 0.7489]], "relaxed_in": "r²SCAN+U (U = 1.4 eV on Ti)", "starting_structure": "a calculated one from the Alexandria database"}, "ground_state": {"method": "r²SCAN+U", "program": "dft", "energy_above_hull_meV_per_atom": 18, "magnetic_order": "ferromagnetic"}, "notes_on_the_results": {"notes": ["The conductivity isn't settled, since the fitted force constants miss the cubic forces by 40.0%, where the limit is 25%. That is a failure of the fit, which in a magnet or a metal can come of the electrons changing their state as the atoms move.", "The solution itself came to 3.73 W/(m K), as a mean over directions. That and the figures below may be far off, and count as no values. The force constants were fitted to the forces in 132 randomly displaced supercells, with Born charges found by perturbation theory with PBEsol+U, on the crystal as relaxed in that, with a U of 4 eV on Ti.", "By direction, the solution came to 3.70 W/(m K) along a, 3.53 along b and 3.68 along c, and its principal values are 3.45, 3.53 and 4.20. The lowest lies 33° from c.", "The heat capacity is 3.41 MJ/(m³ K). In displacements as large as classical thermal motion's, the cubic forces are 25% of the harmonic ones. The strongest bonds set that figure, which says little of a loosely held atom. Over all the modes, most of which carry little heat, the phonons' widths are on average 5.1% of their frequencies. Four-phonon collisions make 5% of the scattering of those that carry the heat.", "Half of the heat is carried by phonons below 87 cm⁻¹, and nine tenths below 236, in a spectrum that reaches 785. Half is carried by free paths of over 14 nm, in modes that hold 0.48% of the heat capacity. Half is carried by phonons that are faster than 4.3 km/s, and half by those that live longer than 2.9 ps. These medians follow whichever modes still carry the heat, so more scattering can raise them.", "By frequency, in steps of 50 cm⁻¹ from zero, the shares of the heat are 20, 39, 22, 6, 4, 3 and 2%, with 5% above 350. By branch, counted from the lowest at each wavevector, the first 6 carry 27, 25, 28, 3, 2 and 1%, and the other 42 together 15%.", "These are the 8 modes with the largest shares of the heat on this mesh of 450 wavevectors, each with its number of equivalent wavevectors, its frequency, speed and lifetime, and their joint share: branch 3 at q = (1/5, 0, 0), ×2, 63 cm⁻¹, 8.9 km/s, 8.8 ps, 4.1%; branch 3 at q = (1/5, 1/9, 0), ×4, 87 cm⁻¹, 8.3 km/s, 4.1 ps, 3.1%; branch 3 at q = (0, 1/9, 0), ×2, 63 cm⁻¹, 8.7 km/s, 6.7 ps, 3.1%; branch 1 at q = (1/5, 0, 0), ×2, 27 cm⁻¹, 3.8 km/s, 34 ps, 2.9%; branch 3 at q = (0, 0, 1/5), ×2, 85 cm⁻¹, 8.1 km/s, 4.8 ps, 2.6%; branch 1 at q = (1/5, 0, −1/5), ×2, 36 cm⁻¹, 4.8 km/s, 13 ps, 2.4%; branch 2 at q = (0, 1/9, 0), ×2, 31 cm⁻¹, 4.4 km/s, 20 ps, 2.4%; branch 3 at q = (0, 1/9, 1/5), ×4, 102 cm⁻¹, 7.7 km/s, 2.7 ps, 2.0%. The modes nearest Γ also stand for the longer waves that the mesh misses, so their shares, and those of the lowest frequencies, depend on the mesh.", "It would be 4% higher without four-phonon scattering, the same with one isotope of each element, and the same by relaxation times. Tunnelling between modes gives 29% of it, or 1.1 W/(m K), which is left out of the shares of the heat above. Our own correction for the longest sound waves, which phono3py's mesh samples poorly, gives 12% of the conductivity. In grains of 100 nm, whose walls scatter every phonon, it is 3.20 W/(m K), or 86% as much. Of the heat in those grains, tunnelling aside, half is carried below 97 cm⁻¹ and nine tenths below 262, and the lowest three branches carry 75%. With the bulk crystal's tunnelling, the conductivity within such a grain is 3.08 W/(m K) along a, 3.05 along b and 3.27 along c. Tunnelling isn't calculated again for the mean values without four-phonon scattering, with one isotope of each element and in grains, but is held at 1.1 W/(m K).", "By the fitted force constants, the lowest optical mode at Γ is 169 cm⁻¹, moving the atoms mostly along a, with 65% of its kinetic energy on Ti (37% on Ti1 and 29% on Ti2) and 32% on O (13% on O3); and the lowest mode of the waves that double the cell, at the zone-boundary point q = (1, 0, 0), is 88 cm⁻¹, moving the atoms mostly along c, with 42% of its kinetic energy on Ti (21% on Ti1 and 20% on Ti2), 32% on Sc and 26% on O.", "At 600 K its phonons are strongly damped. Heat then also shifts their frequencies, which is left out, and can change the value by a third or more.", "A separate calculation of its harmonic spectrum, by frozen waves, found no imaginary mode at its own wavevectors.", "The remaining notes are on the crystal's structure and ground state.", "The crystal's relaxation began in space group C2/c with 16 atoms in the primitive cell, and didn't keep that symmetry."]}, "run_times": {"this_property": ["Drawing of randomly displaced supercells: 2 s on 4 vCPUs (AMD EPYC).", "r²SCAN+U single point, 144 runs (spin-polarised): from 31 s (48 atoms, 12 k-points) to 8.8 min (80 atoms, 12 k-points) on 16 vCPUs, summing to 4.0 h.", "r²SCAN+U single point, 2 runs (spin-polarised): 4.5 min (64 atoms, 12 k-points) and 9.0 min (80 atoms, 9 k-points) on 16 vCPUs (AMD EPYC).", "PBEsol+U single point, 4 runs (16 atoms, spin-polarised): from 12 s (30 k-points, light settings) to 25 s (60 k-points) on 4 vCPUs (AMD EPYC), summing to 69 s.", "PBEsol+U single point (16 atoms, 245 k-points, spin-polarised): 23 s on 16 vCPUs (AMD EPYC).", "PBEsol+U search for the lowest filling of the orbitals, 2 runs (16 atoms, 15 k-points, spin-polarised, light settings): 10 to 45 s each on 4 vCPUs (AMD EPYC).", "PBEsol+U relaxation (16 atoms, 60 k-points, spin-polarised, 8 steps): 28 s on 16 vCPUs (AMD EPYC).", "PBEsol+U single point with band energies, 3 runs (16 atoms, 245 k-points, spin-polarised): from 21 s (bands at 15 k-points) to 28 s (bands at 107 k-points) on 16 vCPUs (AMD EPYC), summing to 71 s.", "PBEsol+U DFPT permittivity and Born charges with their ground state (16 atoms, 100 k-points, 120-point k-mesh for the field's response in a reduced basis, spin-polarised): 4.6 min on 16 vCPUs (AMD EPYC).", "phono3py and FourPhonon, phonon Boltzmann transport with three-phonon scattering and randomly sampled four-phonon processes, after a fit of force constants to given forces (16 atoms, 450 three-phonon q-points): 8.4 min on 16 vCPUs (AMD EPYC).", "Together these used 71 vCPU-hours."]}}